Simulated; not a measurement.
{"formula": "FeIr7", "space_group": "Fm-3m", "property": "surface energy and work function", "of": {"face": "(1 1 0)", "terminations": ["4 Ir, with FeIr3 at 1.36 Å beneath it as cut", "FeIr3, with 4 Ir at 1.35 Å beneath it as cut"]}, "method": {"name": "r²SCAN on a slab", "program": "dft", "known_error": "In our r²SCAN tests on four faces of Fe and Ni, work functions were 0.25 to 1.0 eV too low, and Fe's mean surface energy matched measurement; other magnets' are untested."}, "notes": ["The slab was started in the crystal's magnetic order, and no other was tried at the face.", "The surface stress is rough: in our test on one face of a metal, it went from 0.8 to 1.9 N/m with the mesh and the thickness.", "The moments are sizes, for each element's outermost atoms, however deep those lie. Each is within a sphere whose radius is about 0.4 of its atom's shortest bond, so a change in that bond at the face changes the value by that alone.", "The cut breaks 43.5 Ir–Ir (2.71 Å) and 14.5 Fe–Ir (2.71 Å) bonds per nm², for the two new faces together.", "The slab's two sides differ, so its energy and stress are their means, and any pair of numbers is in the order of the terminations.", "The slab is bare and stoichiometric. A learned potential (PET-OMat) chose its cut and starting positions, from which r²SCAN relaxed it, with its middle held. A reconstruction may have been missed, and no other thickness was tried.", "The values leave out spin–orbit coupling.", "The remaining notes are on the crystal's structure and ground state.", "r²SCAN can give a metal moments that are too large, or that the real one lacks, and can choose the wrong order."], "caution": "The crystal's structure or ground state is in some doubt; see the notes after the results.", "values": {"mean_surface_energy_J_per_m2": 2.97, "work_function_eV": [4.77, 4.76], "mean_tensile_surface_stress_averaged_over_directions_N_per_m": 3.0, "outer_atoms_move_out_from_slab_middle_A": [{"Ir": -0.12}, {"Ir": -0.13, "Fe": -0.15}], "moment_within_spheres_of_topmost_atoms_μB": [{"Fe": 3.32}, {"Fe": 3.46}], "their_moment_within_spheres_in_the_crystal_μB": [{"Fe": 3.39}, {"Fe": 3.39}]}, "structure": {"cell": {"a": 7.657}, "sites": [["Fe", "4a", 0, 0, 0], ["Ir", "4b", 0.5, 0.5, 0.5], ["Ir", "24d", 0, 0.25, 0.25]], "relaxed_in": "r²SCAN", "starting_structure": "a calculated one from the Alexandria database", "slab": {"atoms": 32, "thickness_A": 10.8, "surface_cell": {"a": 5.42, "b": 7.64, "gamma": 90.0}}}, "ground_state": {"method": "r²SCAN", "program": "dft", "energy_above_hull_meV_per_atom": 0, "magnetic_order": "antiferromagnetic"}, "notes_on_the_results": {"notes": ["Another cut of this face gives 2.9 J/m².", "The remaining notes are on the crystal's structure and ground state.", "In its magnetic order, a distortion strains the crystal by up to 0.3%, which is averaged out in the structure that is given."]}, "run_times": {"this_property": ["The learned potential PET-OMat, first guess at the structure, which DFT may not use (16 atoms): 9 s on 4 vCPUs (Intel Xeon).", "The learned potential PET-OMat, screening and relaxations of candidate slabs, 3 runs (at most 96 atoms): from 25 s (1 face) to 41 s (7 faces) on 16 vCPUs (Intel Xeon), summing to 92 s.", "r²SCAN relaxation in a fixed cell, 3 runs (spin-polarised, cell with vacuum, 4 steps): from 57 s (32 atoms, 49 k-points) to 4.6 min (48 atoms, 28 k-points) on 16 vCPUs, summing to 7.3 min.", "r²SCAN relaxation in a fixed cell (32 atoms, 35 k-points, spin-polarised, cell with vacuum, 5 steps): 6 s on one H100 GPU.", "r²SCAN single point (48 atoms, 60 k-points, spin-polarised, cell with vacuum): 9 s on one H100 GPU.", "r²SCAN single point, 5 runs (spin-polarised): from 32 s (16 atoms, 900 k-points) to 2.9 min (32 atoms, 80 k-points, cell with vacuum) on 16 vCPUs (AMD EPYC), summing to 6.9 min.", "r²SCAN single point (32 atoms, 80 k-points, spin-polarised, cell with vacuum): 8.4 min on 4 vCPUs (Intel Xeon Platinum 8488C).", "Together these used 4.8 vCPU-hours and 15 s of an H100.", "These runs were for 4 cuts of its faces together."]}}